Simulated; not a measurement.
{"formula": "Fr3YbF6", "space_group": "R-3m", "property": "band gap", "method": {"name": "HSE06, without phonons or spin–orbit coupling", "program": "dft", "known_error": "We have no test on such magnets, and in our tests on 44 magnetic insulators of 3d metals HSE06 missed the measured gap by 0.7 eV on average."}, "notes": ["The least direct gap is taken within one spin.", "Spin–orbit coupling, which is left out, splits a partly filled f shell, and may change this gap markedly.", "Coordinates of k are in the reciprocal axes of the conventional cell.", "The remaining notes are on the crystal's structure and ground state.", "Nearly all the compounds of Fr from which the hull is built are copies of like elements' compounds, so a missing competing phase is likelier than usual.", "r²SCAN binds trivalent Yb too weakly, by about 0.6 eV for each Yb atom beyond its usual error, and divalent YbCl₂ by 0.4, in our tests against measurement. It also puts Yb's filled 4f levels too high, which narrows the gap of a compound of divalent Yb or closes it.", "r²SCAN can choose the wrong magnetic order, or give one to a crystal that really has none."], "caution": "The crystal's structure or ground state is in some doubt; see the notes after the results.", "structure": {"cell": {"a": 6.72, "c": 19.886}, "sites": [["Fr", "3a", 0, 0, 0], ["Fr", "6c", 0, 0, 0.2233], ["Yb", "3b", 0, 0, 0.5], ["F", "18h", 0.1539, 0.8461, 0.5593]], "relaxed_in": "r²SCAN", "starting_structure": "a guess, made by putting other elements into another crystal's structure, with its cell estimated from like compounds, by learned potentials and a fit to DFT's volumes"}, "values": {"band_gap_eV": 6.61, "gap_type": "indirect, but nearly direct", "valence_top_at": "zone-boundary point k = (0, 0.5, 1)", "conduction_bottom_at": "zone-boundary point k = (0, 0, 1.5)", "least_direct_gap_eV": 6.63, "least_direct_gap_at": "zone-boundary point k = (0, 0.5, 1)", "band_gap_with_spin_orbit_eV": null}, "ground_state": {"method": "r²SCAN", "program": "dft", "energy_above_hull_meV_per_atom": 0, "band_gap_eV": 1.22, "band_gap_with_spin_orbit_eV": 0.87, "magnetic_order": "ferromagnetic", "kind_of_order_is_decided_in_this_method": false}, "notes_on_the_results": {"notes": ["Both edges belong to the minority spin.", "HSE06 with spin–orbit coupling isn't set up here for magnets. The change that the coupling makes in r²SCAN would leave a gap of 6.26 eV, but what it does to this partly filled shell there needn't hold in HSE06.", "The remaining notes are on the crystal's structure and ground state.", "The crystal's relaxation moved far from the starting structure.", "The crystal's relaxation began in space group Fm-3m with 10 atoms in the primitive cell, and didn't keep that symmetry.", "The magnetic order is undecided, since the lowest states are too close to rank with confidence."]}, "run_times": {"this_property": ["HSE06 single point with band energies (10 atoms, 3×3×3 k-mesh, bands at 4 k-points, spin-polarised): 1.9 min on 32 vCPUs (AMD EPYC)."]}}